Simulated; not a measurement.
{"formula": "Na3PaO4", "space_group": "Cmmm", "property": "relaxed structure and formation energy", "method": {"name": "r²SCAN", "program": "dft", "known_error": "On compounds of Pa to Cm in our tests, with or without rVV10, it missed over 50 measured formation enthalpies by 0.07 to 0.08 eV per atom and 147 volumes by 2.2% on average. Its competing phases and elements may have used any of our builds. Put on one zero, their energies agreed within 0.13 meV per atom in nine of ten, but about one magnetic run in fifty ended in another state."}, "notes": ["A learned potential took the relaxation's first steps, and DFT finished it. No distortion of lower symmetry was looked for, except any that an order of spins or orbitals brings, so the crystal may be unstable against one.", "The values with spin–orbit coupling rest on a further run, with no atom moved. All the others leave it out. With Pa to Cm we haven't tested the coupling's effect on the formation energy against measurement, and it can differ much between functionals and between programs.", "The hull is built from a list of measured and predicted phases of these elements, in the same method. Most of those were relaxed by a learned potential and then loosely by DFT, which in a few left the potential's cell as it was.", "In our tests the cohesive energies of Th to Cm missed by up to 1 eV per atom.", "A label such as Na1 counts that element's sites, in the structure's order.", "The formation energy is relative to bcc Na, tetragonal Pa and O₂ molecules.", "Few compounds of Pa have been made, so a missing competing phase is likelier than usual.", "Protactinium has no stable isotope, so this crystal is radioactive.", "Where empty 5f levels set the gap, that in r²SCAN can be far narrower than a hybrid functional's, and we haven't tested it against measurement.", "With spin–orbit coupling a gap in r²SCAN is usually too narrow, so it needn't be nearer the real one than the gap without."], "values": {"formation_energy_eV_per_atom": -2.712, "energy_above_hull_meV_per_atom": 21, "cohesive_energy_eV_per_atom": 5.33, "band_gap_eV": 3.35, "gap_is_direct": true, "least_direct_gap_eV": 3.35, "density_g_per_cm3": 5.45, "volume_Å3_per_atom": 13.87, "magnetic_order": "none", "formation_energy_with_spin_orbit_eV_per_atom": -2.724, "band_gap_with_spin_orbit_eV": 3.22, "least_direct_gap_with_spin_orbit_eV": 3.22, "dimensions_of_bonding": 3, "is_polar": false, "nearest_neighbours_Å": {"Pa–O": 2.05, "Na–O": 2.33}, "neighbours": {"Na1": "6 O (2 at 2.58 and 4 at 2.62 Å) [NaO₆ octahedron, angles 85 to 95°]", "Na2": "6 O (2 at 2.33 and 4 at 2.46 Å) [NaO₆ octahedron, angles 80 to 100°]", "Pa": "6 O (2 at 2.05 and 4 at 2.29 Å) [PaO₆ octahedron, uneven bonds, angles 79 to 101°]", "O1": "2 Pa at 2.29 Å and 4 Na (2 at 2.33 and 2 at 2.62 Å)", "O2": "1 Pa at 2.05 Å and 5 Na (4 at 2.46 and 1 at 2.58 Å)"}, "shortest_distances_of_other_pairs_Å": {"Na–Na": 3.37, "Na–Pa": 3.37, "Pa–Pa": 3.53}, "lowest_mixture_of_other_formulas": [{"formula": "Na5PaO5", "space_group": "C2/m", "share_of_atoms": 0.688, "formation_energy_eV_per_atom": -2.406, "structure_is_from": "Alexandria"}, {"formula": "NaPaO3", "space_group": "Pnma", "share_of_atoms": 0.312, "formation_energy_eV_per_atom": -3.308, "structure_is_by_analogy": true}], "energy_above_that_mixture_meV_per_atom": -24}, "structure": {"cell": {"a": 6.787, "b": 9.257, "c": 3.532}, "sites": [["Na", "2a", 0, 0, 0], ["Na", "4f", 0.25, 0.25, 0.5], ["Pa", "2b", 0.5, 0, 0], ["O", "4h", 0.2861, 0, 0.5], ["O", "4i", 0, 0.2786, 0]], "relaxed_in": "r²SCAN", "before_relaxation": {"source": "a calculated one from the Alexandria database", "space_group": "Cmmm", "cell": {"a": 6.89, "b": 9.386, "c": 3.557}, "sites": [["Na", "2a", 0, 0, 0], ["Na", "4f", 0.25, 0.25, 0.5], ["Pa", "2b", 0.5, 0, 0], ["O", "4h", 0.289, 0, 0.5], ["O", "4i", 0, 0.2801, 0]]}}, "notes_on_the_results": {"notes": ["Through its 6 O, Na1 shares edges with 10 Na and 2 Pa, and corners with 6 Pa. Through its 6 O, Na2 shares edges with 8 Na and 4 Pa, and corners with 6 Na (Na–O–Na 168°). Through its 6 O, Pa shares edges with 10 Na and 2 Pa, and corners with 6 Na.", "The crystal lies 21 meV per atom above another structure of this formula, one built by analogy with a form of Na₃NpO₄, in space group Fmmm. That structure has a formation energy of −2.733 eV per atom and 13.5 Å³ per atom, and is listed with 16 atoms in its primitive cell. On its own mesh of k-points, that structure's gap is 3.4 eV in r²SCAN.", "The relaxed crystal is itself among the listed phases, one built by analogy with a form of Na₃UO₄.", "No moments survive from a start with parallel spins.", "The band gap is direct, at the zone-boundary point k = (0, 1, 0). Here k is in the reciprocal axes of the conventional cell."]}, "run_times": {"relaxation_and_ground_state": ["The learned potential PET-MAD, first guess at the structure, which DFT may not use (8 atoms): 11 s on 4 vCPUs (AMD EPYC).", "r²SCAN single point, 3 runs (8 atoms): from 5 s (54 k-points) to 9 s (336 k-points) on 4 vCPUs (Intel Xeon), summing to 22 s.", "r²SCAN relaxation (8 atoms, 80 k-points, 6 steps): 18 s on 4 vCPUs (Intel Xeon).", "r²SCAN single point with band energies, 2 runs (8 atoms, 80 k-points): 11 s (bands at 88 k-points) and 11 s (bands at 4 k-points) on 4 vCPUs (Intel Xeon).", "r²SCAN+SOC single point with band energies (8 atoms, 54 k-points, bands at 11 k-points): 12 s on 4 vCPUs (Intel Xeon).", "r²SCAN+SOC single point with band energies (8 atoms, 54 k-points, with a search for the band edges over many further k-points): 6 s on 16 vCPUs (Intel Xeon).", "Together these used 7.3 vCPU-minutes."]}}